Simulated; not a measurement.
{"formula": "RbLiCrTe3", "space_group": "P2_1/m", "property": "magnetic ground state among collinear orders", "method": {"name": "r²SCAN+rVV10", "program": "dft", "known_error": "On metals of V to Ni other than oxides and halides in our tests, it told rightly whether a magnet has a net moment or is an antiferromagnet in 82 of 96, made strong magnets' net moments 14% too large on average, and gave moments to 13 of 22 that have no magnetic order. Its competing phases and elements may have used any of our builds. Put on one zero, their energies agreed within 0.13 meV per atom in nine of ten, but about one magnetic run in fifty ended in another state."}, "notes": ["The moments are spins alone, and a site's is that within a sphere whose radius is about 0.4 of its atom's shortest bond.", "A label such as Te1 counts that element's sites, in the structure's order.", "The values with spin–orbit coupling rest on a further run, with no atom moved and the spins started along c. All the others leave it out.", "The polarisation is averaged over about 0.1 eV.", "Moments that are too large can reverse the polarisation's sign, as they do in iron.", "In our tests, without rVV10, r²SCAN made most magnetic metals' net moments too large, a few by over half. A weak moment can be several times too large, and even a large one may not be real."], "caution": "Some of these results are doubtful; see the notes after them.", "values": {"magnetic_order": "ferromagnetic", "kind_of_order_is_decided_in_this_method": false, "net_moment_μB_per_formula_unit": 2.71, "magnetisation_T": 0.18, "site_moments_μB": {"Cr": 3.08, "Te1": -0.17, "Te2": -0.09, "Te3": -0.11}, "spin_polarisation_at_fermi_level_percent": 35, "with_spin_orbit": {"sizes_of_spin_moments_μB": {"Cr": 3.07, "Te": 0.14}, "net_spin_moment_μB_per_formula_unit": 2.59}, "without_it_on_the_same_k_points": {"sizes_of_spin_moments_μB": {"Cr": 3.07, "Te": 0.15}, "net_spin_moment_μB_per_formula_unit": 2.55}, "list_of_orders": [{"order": "spins opposed in none of the Cr–Cr pairs at 3.99 Å, none at 7.55 Å and all at 8.06 Å", "energy_meV_per_magnetic_atom": -0.2}, {"order": "parallel spins", "energy_meV_per_magnetic_atom": 0}, {"order": "spins opposed in none of the Cr–Cr pairs at 3.99 Å, all at 7.55 Å and none at 8.06 Å", "energy_meV_per_magnetic_atom": 6.6}, {"order": "spins opposed in none of the Cr–Cr pairs at 3.99 Å, all at 7.55 Å and all at 8.06 Å", "energy_meV_per_magnetic_atom": 6.8}, {"order": "spins opposed in all of the Cr–Cr pairs at 3.99 Å, none at 7.55 Å and none at 8.06 Å", "energy_meV_per_magnetic_atom": 24}]}, "structure": {"cell": {"a": 8.973, "b": 4.035, "c": 10.685, "beta": 114.22}, "sites": [["Rb", "2e", 0.0329, 0.25, 0.2845], ["Li", "2e", 0.5339, 0.25, 0.6087], ["Cr", "2e", 0.4765, 0.25, 0.152], ["Te", "2e", 0.3299, 0.25, 0.8724], ["Te", "2e", 0.6845, 0.25, 0.4251], ["Te", "2e", 0.7438, 0.25, 0.8725]], "relaxed_in": "r²SCAN+rVV10", "starting_structure": "a calculated one from the Alexandria database"}, "ground_state": {"method": "r²SCAN+rVV10", "program": "dft", "energy_above_hull_meV_per_atom": 68}, "notes_on_the_results": {"notes": ["By their coarse meshes of k-points, the list's energies can be several meV off.", "The magnetic order is undecided, since the lowest states are too close to rank with confidence. One of them has opposed spins and no net moment, and the values are for another.", "This is the lowest state found from ten collinear starts. The list's distances and energies, per Cr, are from rougher runs with fewer k-points, on the structure relaxed from parallel spins. With the full k-points, and relaxed only where that promised a gain, the best other state lies 0.8 meV per Cr higher. The list leaves out further states, from +25 up."]}}